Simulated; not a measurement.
{"formula": "BaOs2O8", "space_group": "C2/m", "property": "electric field gradients and quadrupole couplings", "method": {"name": "r²SCAN+rVV10", "program": "dft", "known_error": "These runs use the DFT code's usual PAW data, as the ground state did."}, "notes": ["The gradients are for atoms at rest. Vzz is the tensor's principal value of largest size. A coupling is the size of eQVzz/h, for the isotope's tabulated quadrupole moment Q (Stone, IAEA, INDC(NDS)-0833, 2021). A site's number counts its element's sites in the structure's order.", "Spin–orbit coupling is left out, which can move the gradients at and beside Os. In our tests it moved some heavy elements' by next to nothing, and Bi's in Bi₂Se₃ by over half.", "We haven't compared a gradient at Os with measurement, so the known error doesn't cover it.", "The gradients are those of the magnetic state, whose order, uneven filling of the orbitals or slight distortion can give a site a gradient or an asymmetry that the structure's symmetry forbids. Where it makes a site's atoms differ, the largest is given. An NQR line leaves out the hyperfine field of that order, which would split it.", "The gradient at Os depends on how its open d shell is filled, which spin–orbit coupling, left out here, can change. In our tests on four salts of Fe with nearly degenerate d orbitals, the splittings were mostly 1.6 to 3 times too large.", "The remaining notes are on the crystal's structure and ground state.", "r²SCAN+rVV10 can choose the wrong magnetic order, or give one to a crystal that really has none."], "caution": "Some of these results are doubtful; see the notes after them.", "values": {"sites": {"Ba": {"Vzz_1e21_V_per_m2": -13.2, "asymmetry": 0.18, "isotope": "137Ba", "quadrupole_coupling_size_MHz": 75.2, "highest_NQR_line_MHz": 37.8}, "Os": {"Vzz_1e21_V_per_m2": -10.8, "asymmetry": 0.79, "Vzz_axis": "along a", "isotope": "189Os", "quadrupole_coupling_size_MHz": 225, "highest_NQR_line_MHz": 124}, "O1": {"Vzz_1e21_V_per_m2": 6.63, "asymmetry": 0.82, "isotope": "17O", "quadrupole_coupling_size_MHz": 4.1, "highest_NQR_line_MHz": 1.12}, "O2": {"Vzz_1e21_V_per_m2": 6.87, "asymmetry": 0.78, "isotope": "17O", "quadrupole_coupling_size_MHz": 4.25, "highest_NQR_line_MHz": 1.17}, "O3": {"Vzz_1e21_V_per_m2": 6.58, "asymmetry": 0.82, "isotope": "17O", "quadrupole_coupling_size_MHz": 4.07, "highest_NQR_line_MHz": 1.11}}}, "structure": {"cell": {"a": 13.538, "b": 5.701, "c": 4.635, "beta": 108.01}, "sites": [["Ba", "2a", 0, 0, 0], ["Os", "4i", 0.3479, 0, 0.4338], ["O", "4i", 0.2154, 0, 0.2447], ["O", "4i", 0.391, 0, 0.8296], ["O", "8j", 0.1044, 0.2335, 0.6477]], "relaxed_in": "r²SCAN+rVV10", "starting_structure": "a calculated one, made by putting other elements into a structure from the Materials Project or the Crystallography Open Database and relaxing it with the learned potential PET-OMat"}, "ground_state": {"method": "r²SCAN+rVV10", "program": "dft", "energy_above_hull_meV_per_atom": 56, "magnetic_order": "antiferromagnetic"}, "notes_on_the_results": {"notes": ["By Löwdin's projections in the DFT code, Os's d orbitals hold 5.54 electrons, and dxy + dx²−y² − (dxz + dyz)/2 − dz² is −0.27, with z along the axis of Vzz. These counts move charge from anions to cations, so they compare only between sites with like neighbours, and to about 0.03 electron. A positive imbalance makes Vzz more positive, but uneven p orbitals, which aren't counted, often outweigh it.", "Where the asymmetry is near 1, Vzz's sign and axis say little.", "The remaining notes are on the crystal's structure and ground state.", "The crystal's relaxation began in space group P-3m1 with 11 atoms in the primitive cell, and didn't keep that symmetry.", "In r²SCAN+rVV10, a gap as narrow as this crystal's is often half the real one, or less."]}, "run_times": {"this_property": ["r²SCAN+rVV10 single point with electric field gradients (22 atoms, 108 k-points, spin-polarised): 1.9 min on 4 vCPUs (Intel Xeon).", "r²SCAN+rVV10 single point (22 atoms, 108 k-points, spin-polarised): 30 s on 16 vCPUs (Intel Xeon).", "Together these used 16 vCPU-minutes."]}}